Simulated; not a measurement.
{"formula": "Zn6Ga8Al", "space_group": "P-31m", "property": "electric field gradients and quadrupole couplings", "method": {"name": "r²SCAN", "program": "dft", "known_error": "In our tests on 74 crystals, 83 quadrupole couplings of various elements lay typically 10% from the measured ones, and within 25% four times in five, though small ones can be far off."}, "notes": ["The gradients are for atoms at rest. Vzz is the tensor's principal value of largest size. A coupling is the size of eQVzz/h, for the isotope's tabulated quadrupole moment Q (Stone, IAEA, INDC(NDS)-0833, 2021). A site's number counts its element's sites in the structure's order."], "caution": "Some of these results are doubtful; see the notes after them.", "structure": {"cell": {"a": 7.213, "c": 5.895}, "sites": [["Zn", "6k", 0.3364, 0, 0.1921], ["Ga", "2c", "1/3", "2/3", 0], ["Ga", "6k", 0.3298, 0, 0.6424], ["Al", "1a", 0, 0, 0]], "relaxed_in": "r²SCAN", "starting_structure": "a calculated one from the Alexandria database"}, "values": {"sites": {"Zn": {"Vzz_1e21_V_per_m2": 2.76, "asymmetry": 0.3, "isotope": "67Zn", "quadrupole_coupling_size_MHz": 8.13, "highest_NQR_line_MHz": 2.4}, "Ga1": {"Vzz_1e21_V_per_m2": 4.4, "asymmetry": 0.0, "isotope": "69Ga", "quadrupole_coupling_size_MHz": 18.2, "highest_NQR_line_MHz": 9.09}, "Ga2": {"Vzz_1e21_V_per_m2": 1.82, "asymmetry": 0.04, "isotope": "69Ga", "quadrupole_coupling_size_MHz": 7.52, "highest_NQR_line_MHz": 3.76}, "Al": {"Vzz_1e21_V_per_m2": 1.56, "asymmetry": 0.0, "Vzz_axis": "along c", "isotope": "27Al", "quadrupole_coupling_size_MHz": 5.51, "highest_NQR_line_MHz": 1.65}}}, "ground_state": {"method": "r²SCAN", "program": "dft", "energy_above_hull_meV_per_atom": 128, "magnetic_order": "none"}, "notes_on_the_results": {"notes": ["By Löwdin's projections, Al's p orbital along the axis of Vzz holds 0.69 electrons, and the two across it 0.89 each on average. These counts move charge from anions to cations, so they compare only between sites with like neighbours, and to about 0.03 electron. In our tests such counts followed large changes of a gradient, but not always those of about 10%.", "At Zn, Ga1 and Ga2, a coarser mesh of k-points may change the gradient by up to a quarter, or by 0.04 × 10²¹ V/m² where it is small."]}, "run_times": {"this_property": ["r²SCAN single point with electric field gradients, 2 runs (15 atoms): 9 s (768 k-points) and 17 s (441 k-points) on 16 vCPUs.", "r²SCAN single point (15 atoms, 441 k-points): 24 s on 16 vCPUs (Intel Xeon).", "Together these used 13 vCPU-minutes."]}}